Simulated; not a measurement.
{"formula": "CdTiO3", "space_group": "Pmc2_1", "property": "relaxed structure and formation energy", "method": {"name": "r²SCAN", "program": "dft", "known_error": "On oxides and halides in our tests, it missed measured formation enthalpies by 0.07 eV per atom and volumes by 1% on average. Its competing phases and elements may have used one too. Put on one zero, their energies agreed within 0.13 meV per atom in nine of ten, but about one magnetic run in fifty ended in another state."}, "notes": ["A learned potential took the relaxation's first steps, and DFT finished it. No distortion of lower symmetry was looked for, except any that an order of spins or orbitals brings, so the crystal may be unstable against one.", "The hull is built from a list of measured and predicted phases of these elements, in the same method. Most of those were relaxed by a learned potential and then loosely by DFT, which in a few left the potential's cell as it was.", "In our tests the cohesive energies of 22 transition metals missed by 0.4 eV per atom on average, and a compound carries its elements' errors in proportion.", "A label such as Cd1 counts that element's sites, in the structure's order.", "The formation energy is relative to hcp Cd, ω-Ti (lower in r²SCAN than its usual form) and O₂ molecules.", "A real form can lie above another if it is made at high pressure or temperature. DFT can also misrank two forms, as r²SCAN puts rutile above anatase, and hcp Co above bcc.", "The gap in r²SCAN is typically 20 to 30% too narrow, by our tests."], "structure": {"cell": {"a": 7.612, "b": 5.32, "c": 5.442}, "sites": [["Cd", "2a", 0, 0.2372, 0], ["Cd", "2b", 0.5, 0.2537, 0.0816], ["Ti", "4c", 0.2493, 0.2549, 0.5315], ["O", "2a", 0, 0.3424, 0.5796], ["O", "2b", 0.5, 0.1605, 0.5208], ["O", "4c", 0.2014, 0.0516, 0.2541], ["O", "4c", 0.2971, 0.4505, 0.8487]], "relaxed_in": "r²SCAN", "before_relaxation": {"source": "a calculated one from the Materials Project", "space_group": "Pmc2_1", "cell": {"a": 7.692, "b": 5.401, "c": 5.523}, "sites": [["Cd", "2a", 0, 0.239, 0], ["Cd", "2b", 0.5, 0.2503, 0.0779], ["Ti", "4c", 0.2493, 0.2566, 0.5262], ["O", "2a", 0, 0.338, 0.5836], ["O", "2b", 0.5, 0.1633, 0.5252], ["O", "4c", 0.2025, 0.0554, 0.2552], ["O", "4c", 0.2952, 0.4502, 0.8532]]}}, "values": {"formation_energy_eV_per_atom": -2.521, "energy_above_hull_meV_per_atom": 26, "cohesive_energy_eV_per_atom": 5.38, "band_gap_eV": 2.83, "gap_is_direct": true, "least_direct_gap_eV": 2.83, "density_g_per_cm3": 6.28, "volume_Å3_per_atom": 11.02, "magnetic_order": "none", "dimensions_of_bonding": 3, "is_polar": true, "nearest_neighbours_Å": {"Ti–O": 1.89, "Cd–O": 2.23}, "neighbours": {"Cd1": "8 O at 2.28 to 2.66 Å [2 more O at 3.11 to 3.20 Å]", "Cd2": "8 O at 2.23 to 2.68 Å [2 more O at 3.09 to 3.13 Å]", "Ti": "6 O at 1.89 to 2.06 Å [TiO₆ octahedron, angles 86 to 95°]", "O1 and O2": "2 Ti at 1.97 Å (149 to 150° apart) and 2 Cd at 2.23 to 2.44 Å", "O3": "2 Ti at 1.89 and 2.06 Å (152° apart) and 3 Cd (1 at 2.29, 1 at 2.55 and 1 at 2.68 Å)", "O4": "2 Ti at 1.89 and 2.05 Å (146° apart) and 3 Cd (1 at 2.26, 1 at 2.64 and 1 at 2.66 Å)"}, "shortest_distances_of_other_pairs_Å": {"Cd–Ti": 3.1, "Cd–Cd": 3.71, "Ti–Ti": 3.77}, "lowest_mixture_of_other_formulas": [{"formula": "Cd2Ti3O8", "space_group": "C2/m", "share_of_atoms": 0.867, "formation_energy_eV_per_atom": -2.715, "structure_is_from": "Alexandria"}, {"formula": "CdO", "space_group": "Fm-3m", "share_of_atoms": 0.133, "formation_energy_eV_per_atom": -1.257, "structure_is_from": "the Materials Project"}], "energy_above_that_mixture_meV_per_atom": 0}, "measured": ["Measured on CdTiO3 (phase not stated): band gap 2.8 eV.", "Measured on TiCdO3 (Pnma): band gap 2.8 eV (powder, diffuse reflectance).", "Measured on CdTiO3 (orthorhombic, Pnma): density 6.5 g/cm³ (298 K).", "Measured on CdTiO3 (perovskite type, Pnma): density 6.33 g/cm³ (X-ray cell volume).", "Measured on CdTiO3 (R-3): formation enthalpy -1231 kJ/mol (298 K, Barin's thermochemical tables).", "Measured on CdTiO3 (phase not stated): formation enthalpy -1231.8 kJ/mol (298 K).", "Measured on CdTiO3 (R-3): formation enthalpy -1231 kJ/mol, or -2.551 eV/atom (298 K, Barin's thermochemical tables).", "Measured on TiCdO3 (Pna21): volume 11.03 Å³/atom (diffraction)."], "notes_on_the_results": {"notes": ["Through its 8 O, each Cd shares faces with 2 Ti, edges with 4 Cd and 4 Ti, and corners with 6 Cd and 2 Ti. Through its 6 O, Ti shares faces with 2 Cd, edges with 4 Cd, and corners with 2 Cd and 6 Ti (Ti–O–Ti 146 to 152°).", "The crystal lies 26 meV per atom above another structure of this formula, one from the Materials Project in space group R-3. That structure has a formation energy of −2.547 eV per atom and 11.8 Å³ per atom, and is listed with 10 atoms in its primitive cell. On its own mesh of k-points, that structure's gap is 3.5 eV in r²SCAN. The Materials Project or the COD lists a sample in that space group.", "The relaxed crystal is itself among the listed phases, one from the Materials Project, and the Materials Project or the COD lists a sample in its space group.", "No moments survive from a start with parallel spins.", "The band gap is direct, at Γ. The conduction bands are as low at the zone-boundary point k = (0, 0.5, 0.5), to within 0.01 eV. Here k is in the reciprocal axes of the conventional cell."]}, "run_times": {"relaxation_and_ground_state": ["The learned potential PET-MAD, first guess at the structure, which DFT may not use (20 atoms): 10 s on 4 vCPUs (Intel Xeon).", "r²SCAN single point (20 atoms, 36 k-points, spin-polarised): 29 s on 4 vCPUs (AMD EPYC).", "r²SCAN relaxation (20 atoms, 36 k-points, 8 steps): 37 s on 4 vCPUs (AMD EPYC).", "r²SCAN relaxation (20 atoms, 200 k-points, 2 steps): 11 s on 16 vCPUs (AMD EPYC).", "r²SCAN single point with band energies (20 atoms, 36 k-points, bands at 72 k-points): 17 s on 16 vCPUs (AMD EPYC).", "r²SCAN single point with band energies (20 atoms, 36 k-points, bands at 28 k-points): 23 s on 4 vCPUs (AMD EPYC).", "Together these used 14 vCPU-minutes."]}}